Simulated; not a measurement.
{"formula": "La6BiO12", "space_group": "R-3", "property": "Raman spectrum", "method": {"name": "harmonic modes at Γ, from force constants by displacements in r²SCAN", "program": "The DFT code, with our own scripts for the modes and their symmetries", "known_error": "In our tests on 8 metals, half of 23 measured Raman lines were met within 2.1%, but three were 13 to 15% off."}, "notes": ["Only a few kinds of bond are examined in naming a mode's motion, so it may also stretch others.", "The lines' areas aren't calculated.", "Scattering by magnons is left out.", "The k-points can move a metal's low modes far: in our tests a denser mesh raised one by half in one metal, and made a large imaginary one real in another.", "The vibrations are calculated without spin–orbit coupling, which can shift them with such heavy atoms.", "The remaining notes are on the crystal's structure and ground state.", "r²SCAN can give a metal moments that are too large, or that the real one lacks, and can choose the wrong order."], "caution": "Some of these results are doubtful; see the notes after them.", "values": {"lines_allowed_by_symmetry": 18, "strongest_line_cm-1": null, "strongest_line_percent_of_area": null, "strongest_line_efficiency_1e-9_per_cm_per_sr": null, "total_efficiency_1e-9_per_cm_per_sr": null, "lines": [{"frequency_cm-1": 80, "symmetry": "Eg", "kinetic_energy_and_motion": "La 89%"}, {"frequency_cm-1": 100, "symmetry": "Eg", "kinetic_energy_and_motion": "La 91%"}, {"frequency_cm-1": 112, "symmetry": "Ag", "kinetic_energy_and_motion": "La 97%"}, {"frequency_cm-1": 116, "symmetry": "Ag", "kinetic_energy_and_motion": "La 98%"}, {"frequency_cm-1": 142, "symmetry": "Eg", "kinetic_energy_and_motion": "La 94%"}, {"frequency_cm-1": 150, "symmetry": "Ag", "kinetic_energy_and_motion": "La 90%"}, {"frequency_cm-1": 198, "symmetry": "Eg", "kinetic_energy_and_motion": "O 89%"}, {"frequency_cm-1": 213, "symmetry": "Ag", "kinetic_energy_and_motion": "O 89%"}, {"frequency_cm-1": 256, "symmetry": "Eg", "kinetic_energy_and_motion": "O 94%"}, {"frequency_cm-1": 270, "symmetry": "Eg", "kinetic_energy_and_motion": "O 92%"}, {"frequency_cm-1": 270, "symmetry": "Ag", "kinetic_energy_and_motion": "O 100%"}, {"frequency_cm-1": 319, "symmetry": "Ag", "kinetic_energy_and_motion": "O 100%"}, {"frequency_cm-1": 326, "symmetry": "Ag", "kinetic_energy_and_motion": "O 98%"}, {"frequency_cm-1": 333, "symmetry": "Eg", "kinetic_energy_and_motion": "O 99%"}, {"frequency_cm-1": 383, "symmetry": "Ag", "kinetic_energy_and_motion": "O 98%"}, {"frequency_cm-1": 425, "symmetry": "Eg", "kinetic_energy_and_motion": "O 100%"}, {"frequency_cm-1": 497, "symmetry": "Eg", "kinetic_energy_and_motion": "O 99%; stretches Bi–O"}, {"frequency_cm-1": 566, "symmetry": "Ag", "kinetic_energy_and_motion": "O 100%; stretches Bi–O"}], "optical_modes_by_where_symmetry_allows_them": {"Raman": "9Ag + 9Eg", "infrared": "9Au + 9Eu"}}, "structure": {"cell": {"a": 10.459, "c": 9.963}, "sites": [["La", "18f", 0.0495, 0.2576, 0.652], ["Bi", "3a", 0, 0, 0], ["O", "18f", 0.0371, 0.226, 0.4027], ["O", "18f", 0.0425, 0.1933, 0.8915]], "relaxed_in": "r²SCAN", "starting_structure": "a calculated one from the Alexandria database"}, "ground_state": {"method": "r²SCAN", "program": "dft", "energy_above_hull_meV_per_atom": 36, "magnetic_order": "ferromagnetic"}, "notes_on_the_results": {"notes": ["In frozen waves, with the same functional and other k-points, the mode nearest to the one at 80 cm⁻¹ lies at 90, so that frequency is doubtful.", "In r²SCAN the crystal has no gap, so any laser would be in resonance.", "A separate calculation of its harmonic spectrum, by frozen waves, found no imaginary mode at its own wavevectors.", "The remaining notes are on the crystal's structure and ground state.", "The ground state's Fermi level lies less than 0.1 eV below a gap of about 2.4 eV, with 1 hole between them for every 19 atoms. The crystal's carriers and moments are those of holes in its anions' p bands. A functional without exact exchange spreads such holes too far, and so can a hybrid on the same symmetric structure. A real crystal would probably trap them, on single anions or in bonds between two, and not be a magnetic metal."]}, "run_times": {"this_property": ["r²SCAN finite-difference Γ-point phonons with their ground state (19 atoms, 7×7×7 k-mesh, spin-polarised): 28 min on 16 vCPUs (AMD EPYC)."]}}